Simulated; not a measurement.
{"formula": "Rb2NbBr5Cl", "space_group": "I4mm", "property": "electric field gradients and quadrupole couplings", "method": {"name": "r²SCAN+rVV10", "program": "dft", "known_error": "In our tests on 74 crystals, none a known magnet or with a U, 83 quadrupole couplings lay typically 10% from the measured ones, but small ones can be far off, and in four salts with nearly degenerate d orbitals Fe's Mössbauer splittings were mostly 1.6 to 3 times too large."}, "notes": ["The gradients are for atoms at rest. Vzz is the tensor's principal value of largest size. A coupling is the size of eQVzz/h, for the isotope's tabulated quadrupole moment Q (Stone, IAEA, INDC(NDS)-0833, 2021). A site's number counts its element's sites in the structure's order.", "The gradients are those of the magnetic state, whose order, uneven filling of the orbitals or slight distortion can give a site a gradient or an asymmetry that the structure's symmetry forbids. Where it makes a site's atoms differ, the largest is given. An NQR line leaves out the hyperfine field of that order, which would split it.", "The remaining notes are on the crystal's structure and ground state.", "Without a U, the gap in r²SCAN+rVV10 of a compound with moments on an open d shell can be several times too narrow.", "r²SCAN+rVV10 can choose the wrong magnetic order, or give one to a crystal that really has none."], "values": {"sites": {"Rb": {"Vzz_1e21_V_per_m2": -0.88, "asymmetry": 0.58, "isotope": "87Rb", "quadrupole_coupling_size_MHz": 2.84, "highest_NQR_line_MHz": 1.5}, "Nb": {"Vzz_1e21_V_per_m2": 8.82, "asymmetry": 0.0, "isotope": "93Nb", "quadrupole_coupling_size_MHz": 68.2, "highest_NQR_line_MHz": 11.4}, "Br1": {"Vzz_1e21_V_per_m2": 12.5, "asymmetry": 0.0, "isotope": "79Br", "quadrupole_coupling_size_MHz": 93.5, "highest_NQR_line_MHz": 46.8}, "Br2": {"Vzz_1e21_V_per_m2": 16.9, "asymmetry": 0.38, "isotope": "79Br", "quadrupole_coupling_size_MHz": 126, "highest_NQR_line_MHz": 64.6}, "Cl": {"Vzz_1e21_V_per_m2": 5.03, "asymmetry": 0.0, "Vzz_axis": "along c (towards a neighbouring Nb)", "isotope": "35Cl", "quadrupole_coupling_size_MHz": 9.94, "highest_NQR_line_MHz": 4.97}}}, "structure": {"cell": {"a": 7.609, "c": 9.794}, "sites": [["Rb", "4b", 0, 0.5, 0], ["Nb", "2a", 0, 0, 0.2476], ["Br", "2a", 0, 0, 0.506], ["Br", "8c", 0.2421, 0.2421, 0.2504], ["Cl", "2a", 0, 0, 0.0059]], "relaxed_in": "r²SCAN+rVV10", "starting_structure": "a calculated one from the Alexandria database"}, "ground_state": {"method": "r²SCAN+rVV10", "program": "dft", "energy_above_hull_meV_per_atom": 0, "magnetic_order": "antiferromagnetic"}, "notes_on_the_results": {"notes": ["By Löwdin's projections, Cl's p orbital along the axis of Vzz holds 1.73 electrons, and the two across it 1.84 each on average. These counts move charge from anions to cations, so they compare only between sites with like neighbours, and to about 0.03 electron. In our tests an imbalance of under 0.2 electron followed the gradient poorly."]}, "run_times": {"this_property": ["r²SCAN+rVV10 single point with electric field gradients (18 atoms, 64 k-points, spin-polarised): 45 s on 16 vCPUs (Intel Xeon).", "r²SCAN+rVV10 single point (18 atoms, 64 k-points, spin-polarised): 38 s on 16 vCPUs (Intel Xeon).", "Together these used 22 vCPU-minutes."]}}